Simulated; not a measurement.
{"formula": "CuGeO3", "space_group": "Pmma", "property": "band gap and magnetic moments under pressure", "method": {"name": "r²SCAN+rVV10, from cells of slightly less and more volume with the shape and atoms relaxed, at 0 K", "program": "our DFT code", "known_error": "In our tests of r²SCAN on nine mostly stiff crystals without moments, the gap's dE/d ln V was on average 1.0 eV from the measured one and its dE/dP 7 meV per GPa, though a soft crystal's error per GPa can be many times that, and those tests say nothing of a magnet's slopes."}, "notes": ["The remaining notes are on the crystal's structure and ground state.", "Without a U, the gap in r²SCAN+rVV10 of a compound with moments on an open d shell can be several times too narrow.", "r²SCAN+rVV10 can choose the wrong magnetic order, or give one to a crystal that really has none."], "caution": "Some of these results are doubtful; see the notes after them.", "structure": {"cell": {"a": 8.23, "b": 2.947, "c": 4.819}, "sites": [["Cu", "2a", 0, 0, 0], ["Ge", "2f", 0.25, 0.5, 0.4337], ["O", "2e", 0.25, 0, 0.6403], ["O", "4j", 0.0776, 0.5, 0.2222]], "relaxed_in": "r²SCAN+rVV10", "starting_structure": "a measured one from the Crystallography Open Database"}, "values": {"gap_slope_with_pressure_meV_per_GPa": -37.9, "gap_slope_with_log_volume_eV": 1.83, "least_direct_gap_slope_with_log_volume_eV": 0.27, "log_moment_slope_with_log_volume": -0.01, "hydrostatic_bulk_modulus_GPa": 48.2}, "measured": ["Measured: bulk modulus 40 GPa (energy-dispersive synchrotron X-ray diffraction).", "Measured: bulk modulus 40 GPa.", "Measured: bulk modulus 39.5 GPa (orthorhombic, hydrostatic pressure medium, high-pressure X-ray diffraction)."], "ground_state": {"method": "r²SCAN+rVV10", "program": "our DFT code", "energy_above_hull_meV_per_atom": 61, "band_gap_eV": 1.65, "magnetic_order": "antiferromagnetic"}, "notes_on_the_results": {"notes": ["With 2% less and more volume (steps of 0.02 in ln V), and the shape and atoms relaxed, in the same magnetic order, the pressure changes by +1.05 and −0.87 GPa, which is a bulk modulus of 48.2 GPa. Each 1% of volume changes a by 0.82%, b by 0.04% and c by 0.13%.", "The r²SCAN+rVV10 gap changes by −36 meV when squeezed and by +37 meV when stretched, so dE/d ln V is 1.83 eV and dE/dP is −37.9 meV per GPa.", "The least direct gap changes by −5 meV when squeezed and by +6 meV when stretched, so its dE/d ln V is 0.27 eV and its dE/dP is −5.7 meV per GPa.", "The integral of the spin density's size, which is 0.19 μB per atom, changes by +0.01% when squeezed and by −0.05% when stretched, so d ln m/d ln V is −0.01.", "A slope of under 1 eV in the volume is within the method's error, so even its sign is unsure.", "The remaining notes are on the crystal's structure and ground state.", "An estimate puts this formula's other structure higher. It rests on a stored DFT result in VASP's r²SCAN+rVV10, shifted by a fit to the scale of our DFT code's r²SCAN+rVV10. Only the shift depends on a structure that a learned potential relaxed."]}, "run_times": {"this_property": ["Our DFT code, r²SCAN+rVV10 relaxation in a fixed cell, 6 runs (20 atoms, 180 k-points, spin-polarised): from 18 s (1 step) to 50 s (3 steps) on 16 vCPUs, summing to 3.9 min.", "Our DFT code, r²SCAN+rVV10 single point with band energies, 3 runs (20 atoms, 180 k-points, bands at 63 k-points, spin-polarised): 14 to 30 s each on 16 vCPUs, summing to 63 s.", "Together these used 80 vCPU-minutes."]}}